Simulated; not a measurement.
{"formula": "Ba2DyReO6", "space_group": "Fm-3m", "property": "altermagnetism and spin splitting", "method": {"name": "r²SCAN", "program": "our DFT code", "known_error": "Its classing of a given order agreed with a second analysis for all 137 antiferromagnets in our tests, so it is as sure as the calculated order and structure."}, "notes": ["These values belong to the calculated collinear order, which may well not be the real one, and another order would have others.", "In the calculated order, spins are opposed in half of the Re–Re pairs at 5.93 Å and in all at 8.38 Å. The real crystal's pattern can be another.", "The class leaves out the moments of the 4f electrons that are held in the core, and so holds only while those have no order of their own.", "The values leave out spin–orbit coupling.", "The remaining notes are on the crystal's structure and ground state.", "Dy is calculated as trivalent, with its 4f electrons held in the core, so their moment and levels are left out. Its PAW file is pslibrary's, regenerated with an added f projector that was set by agreement with VASP.", "Without a U, r²SCAN can turn an insulating oxide or halide with moments into a metal.", "The ground state's values with spin–orbit coupling are our DFT code's without it, plus the changes that VASP finds in r²SCAN, since our DFT code can't add it with our PAW files that hold 4f electrons in the core.", "The magnetic orders were compared without spin–orbit coupling, which is strong on Re, and can change which is lowest.", "r²SCAN can give a metal moments that are too large, or that the real one lacks, and can choose the wrong order."], "caution": "The crystal's structure or ground state is in some doubt; see the notes after the results.", "values": {"is_altermagnet_without_4f_moments": false, "largest_spin_moment_within_a_sphere_without_4f_moments_μB": 0.86}, "structure": {"cell": {"a": 8.381}, "sites": [["Ba", "8c", 0.25, 0.25, 0.25], ["Dy", "4a", 0, 0, 0], ["Re", "4b", 0.5, 0.5, 0.5], ["O", "24e", 0.2657, 0, 0]], "relaxed_in": "r²SCAN", "starting_structure": "a calculated one from the Open Quantum Materials Database"}, "ground_state": {"method": "r²SCAN", "program": "our DFT code", "energy_above_hull_meV_per_atom": 0, "magnetic_order_without_4f_moments": "antiferromagnetic"}, "notes_on_the_results": {"notes": ["It isn't an altermagnet, since a translation takes one spin's atoms to the other's, which makes the two spins' bands the same at every k-point. None of the orders that were searched is one.", "The remaining notes are on the crystal's structure and ground state.", "The Re ions lie on a symmetry axis and, by a rough count from the net moment, may have their d level partly filled. Uniform strains that split it led to no clearly lower state, but no run started from a Jahn–Teller distortion that alternates from ion to ion. So r²SCAN could have missed a gap that needs such a distortion, or an order of the orbitals or charges.", "Spin–orbit coupling takes the ground state's density of states at the Fermi level from 0.41 to 0.29 per eV per atom."]}}